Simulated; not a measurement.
{"formula": "Ag5ZnAl", "space_group": "Cmcm", "property": "Bader charges", "method": {"name": "r²SCAN, with Bader's analysis of the density", "program": "our DFT code", "known_error": "In our tests on over 100 crystals, our DFT code's and VASP's mean charges of an element differed by 0.01 e in the median, and by about 0.3 e at most, in perchlorates, where our DFT code's match a calculation with all the electrons."}, "notes": ["Sites are numbered by element in the order of the structure's list, and are given only where an element's atoms differ by 0.05 e or more.", "A Bader charge is not an oxidation state: in a salt it's usually smaller, and in an alloy it also counts how the atoms share the space.", "Our own script averages the atoms' charges, and gives any maximum of the density on a bond between two like atoms of a non-metal or metalloid to those atoms.", "Electrons between the atoms, as in an electride, count as an atom's unless the density has a maximum there."], "values": {"mean_charges_e": {"Ag": -0.32, "Zn": 0.32, "Al": 1.27}, "charges_of_unlike_sites_e": {"Ag1": -0.39, "Ag2": -0.3}, "mean_basin_volumes_Å3": {"Ag": 19.0, "Zn": 14.5, "Al": 10.4}}, "structure": {"cell": {"a": 7.416, "b": 5.994, "c": 10.799}, "sites": [["Ag", "4c", 0, 0.0545, 0.25], ["Ag", "16h", 0.2, 0.3593, 0.1111], ["Zn", "4c", 0, 0.6337, 0.25], ["Al", "4a", 0, 0, 0]], "relaxed_in": "r²SCAN", "starting_structure": "a calculated one from the Alexandria database"}, "ground_state": {"method": "r²SCAN", "program": "our DFT code", "energy_above_hull_meV_per_atom": 66, "magnetic_order": "none"}, "run_times": {"this_property": ["Our DFT code, r²SCAN single point with Bader charges (14 atoms, 432 k-points): 23 s on 16 vCPUs (Intel Xeon)."]}}